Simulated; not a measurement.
{"formula": "MgBeS2", "space_group": "I-42d", "property": "elastic stiffness", "method": {"name": "r²SCAN, from the stresses under strains of about 1% with the atoms relaxed, at 0 K", "program": "dft", "known_error": "In our tests of r²SCAN on semiconductors and insulators without moments, the bulk modulus was typically 6% from the measured one (167 crystals), and the shear modulus 4%, mostly too high (57)."}, "notes": ["The constants are the independent ones, in Voigt's notation, with x along a and y in the plane of a and b.", "The first three moduli are a polycrystal's, as Hill's means of Reuss's and Voigt's bounds, and they give the sound speeds and the Debye temperature. The hydrostatic bulk modulus is a single crystal's, in the limit of zero pressure. The minimum conductivity is Cahill's estimate of what vibrations alone would carry in the same solid fully disordered, at high temperature, and isn't the crystal's.", "An elastically stable crystal can still have unstable vibrations.", "The remaining notes are on the crystal's structure and ground state.", "The gap in r²SCAN is typically 20 to 30% too narrow, by our tests."], "values": {"bulk_modulus_GPa": 75.9, "shear_modulus_GPa": 36.0, "young_modulus_GPa": 93.2, "poisson_ratio": 0.3, "elastically_stable": true, "elastic_constants_GPa": {"C11": 118, "C12": 57.7, "C13": 61.8, "C33": 89.7, "C44": 52.1, "C66": 42.5}, "density_g_per_cm3": 2.23, "hydrostatic_bulk_modulus_GPa": 75.3, "bulk_modulus_bounds_GPa": [75.3, 76.5], "shear_modulus_bounds_GPa": [33.0, 39.0], "universal_anisotropy_index": 0.93, "bulk_over_shear_modulus": 2.11, "young_moduli_along_x_y_z_GPa": [72.6, 72.6, 46.3], "linear_compressibilities_along_x_y_z_per_TPa": [3.43, 3.43, 6.43], "longitudinal_sound_speed_km_per_s": 7.46, "transverse_sound_speed_km_per_s": 4.02, "mean_sound_speed_km_per_s": 4.49, "debye_temperature_K": 508, "minimum_lattice_thermal_conductivity_W_per_m_K": 1.2}, "structure": {"cell": {"a": 5.361, "c": 10.105}, "sites": [["Mg", "4a", 0, 0, 0], ["Be", "4b", 0, 0, 0.5], ["S", "8d", 0.2986, 0.25, 0.125]], "relaxed_in": "r²SCAN", "starting_structure": "a calculated one from the Alexandria database"}, "ground_state": {"method": "r²SCAN", "program": "dft", "energy_above_hull_meV_per_atom": 63, "magnetic_order": "none"}, "run_times": {"this_property": ["r²SCAN relaxation in a fixed cell for the elastic constants, 2 runs (8 atoms, 147 k-points, 4 steps): 11 s each on 16 vCPUs (AMD EPYC).", "r²SCAN relaxation in a fixed cell for the elastic constants, 3 runs (8 atoms, 147 k-points): from 9 s (1 step) to 23 s (4 steps) on 4 vCPUs (AMD EPYC), summing to 50 s.", "Together these used 9.2 vCPU-minutes."]}}